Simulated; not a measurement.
{"formula": "YMgInTe3", "space_group": "Cmcm", "property": "band gap under pressure", "method": {"name": "r²SCAN+rVV10, from cells of slightly less and more volume with the shape and atoms relaxed, at 0 K", "program": "dft", "known_error": "In our tests of r²SCAN on nine mostly stiff crystals without moments, the gap's dE/d ln V was on average 1.0 eV from the measured one and its dE/dP 7 meV per GPa, though a soft crystal's error per GPa can be many times that."}, "notes": ["The slopes leave out spin–orbit coupling, which can change them.", "The remaining notes are on the crystal's structure and ground state.", "The gap in r²SCAN+rVV10 is typically 20 to 30% too narrow, by our tests."], "caution": "Some of these results are doubtful; see the notes after them.", "values": {"gap_slope_with_pressure_meV_per_GPa": -137, "gap_slope_with_log_volume_eV": 3.56, "least_direct_gap_slope_with_log_volume_eV": 2.81, "hydrostatic_bulk_modulus_GPa": 26.0}, "structure": {"cell": {"a": 4.444, "b": 14.933, "c": 11.675}, "sites": [["Y", "4a", 0, 0, 0], ["Mg", "4c", 0, 0.4628, 0.25], ["In", "4c", 0, 0.7542, 0.25], ["Te", "4c", 0, 0.0774, 0.25], ["Te", "8f", 0, 0.3616, 0.0539]], "relaxed_in": "r²SCAN+rVV10", "starting_structure": "a calculated one from the Open Quantum Materials Database"}, "ground_state": {"method": "r²SCAN+rVV10", "program": "dft", "energy_above_hull_meV_per_atom": 65, "band_gap_eV": 1.33, "band_gap_with_spin_orbit_eV": 1.24, "magnetic_order": "none"}, "notes_on_the_results": {"notes": ["With 2% less and more volume (steps of 0.02 in ln V), and the shape and atoms relaxed, the pressure changes by +0.55 and −0.49 GPa, which is a bulk modulus of 26.0 GPa. Each 1% of volume changes a by 0.18%, b by 0.54% and c by 0.28%.", "The r²SCAN+rVV10 gap changes by −73 meV when squeezed and by +70 meV when stretched, so dE/d ln V is 3.56 eV and dE/dP is −137.1 meV per GPa.", "The least direct gap changes by −57 meV when squeezed and by +55 meV when stretched, so its dE/d ln V is 2.81 eV and its dE/dP is −108.2 meV per GPa.", "In this method a strain lowers the structure's energy, so it is mechanically unstable, and these results are for it with its symmetry kept."]}, "run_times": {"this_property": ["r²SCAN+rVV10 relaxation in a fixed cell, 6 runs (12 atoms, 120 k-points): from 10 s (1 step) to 22 s (5 steps) on 16 vCPUs (AMD EPYC), summing to 1.8 min.", "r²SCAN+rVV10 single point with band energies, 3 runs (12 atoms, 24 k-points, bands at 58 k-points): 12 to 13 s each on 16 vCPUs (AMD EPYC), summing to 38 s.", "Together these used 38 vCPU-minutes."]}}